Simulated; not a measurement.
{"material": "amorphous Ba₀.₆Ti₀.₄O₁.₂N₀.₁₃ on GaN", "family": "amorphous insulators on GaN and silicon carbide", "design": {"channel": "GaN", "host": "Ba", "guest": "Ti", "share": 0.4, "nitrogen": 0.1}, "what": "one periodic stack of amorphous Ba₀.₆Ti₀.₄O₁.₂N₀.₁₃ and GaN(0001), with two interfaces", "formula": "Ba26Ga120Ti17H18N126O60", "method": "Quenched from the melt with the learned potential PET-MAD, and partly relaxed in r²SCAN with the channel's inner planes held. The barriers use this stack's line-up, HSE06 edges for the channel, and dielectric-dependent PBE0 edges for the vibrating glass. The channel is two mirrored halves, whose backs are capped with hydrogen and face each other across a gap.", "check_against_measurements": {"summary": "Barriers for holes were compared with 18 photoemission values from three groups, mostly of simple oxides on GaN. A change of insulator within one group's values was 0.63 eV off, against 1.03 eV for predicting no change, but among the metal oxides alone it was hardly better than predicting no change. Barriers for electrons failed the same check (1.6 eV off, no better than no change), and oxynitrides, the interface's own dipole and the other properties are unchecked.", "properties": {"barrier for holes": {"bar": "missed, with an error in a change of 0.63 eV, where 0.5 was allowed and predicting no change gives 1.03", "least_change_taken_as_resolved": "0.65 eV"}}, "failed": {"barrier for electrons": "an error in a change of 1.63 eV, against a bar of 0.50 and 1.60 for predicting no change"}}, "known_limit": "Against 12 measured cases on GaN and SiC, ten of this method's conduction edges were within about 0.8 eV, as often high as low. MgO's was about 3 eV too low, and that of an oxide of Al and Ti 1.5 eV too high. So a change in the barrier for electrons between insulators was no better than predicting none.", "caveats": ["By our own rule, a cell is partly crystallised if its cations' strongest Bragg peak is over half a perfect crystal's. Glassy ones have 0.15 to 0.4 of it, and some lie between.", "The hybrid's gaps of these glasses can miss those of real films by about 2 eV either way. Silica's is 9.9 eV against a measured 8.9 (Afanas'ev and Stesmans, 2000), and MgO's barriers on GaN are 2.3 eV for holes and 0.1 for electrons, against a measured 1.2 and 2.8 (Supardan and colleagues, 2019)."], "quench_ps": 13.8, "partly_crystallised": false, "strongest_bragg_peak_of_the_cations": 0.22, "barriers_ev": {"electrons": 2.357, "holes": -0.623}, "r2scan_gap_at_one_k_point_ev": 0.651, "largest_force_left_ev_angstrom": 0.139, "structure_from_learned_potential": {"lattice_angstrom": [[9.567, 5.524, 0.0], [-9.567, 5.524, 0.0], [0.0, 0.0, 50.328]], "sites_fractional": [["Ga", 0.003, 0.5031, 0.5561], ["Ga", 0.1664, 0.8349, 0.5593], ["Ga", 0.9928, 0.9948, 0.5568], ["Ga", 0.1695, 0.3397, 0.5587], ["Ga", 0.3333, 0.6707, 0.5569], ["Ga", 0.3289, 0.1629, 0.5488], ["Ga", 0.5002, 0.5013, 0.5569], ["Ga", 0.6643, 0.8352, 0.5589], ["Ga", 0.5015, 0.009, 0.5617], ["Ga", 0.67, 0.3325, 0.5559], ["Ga", 0.8327, 0.6723, 0.5559], ["Ga", 0.8397, 0.1691, 0.5567], ["N", 0.1681, 0.6716, 0.5448], ["N", 0.3327, 0.9979, 0.5445], ["N", 0.1622, 0.1665, 0.545], ["N", 0.334, 0.5022, 0.5445], ["N", 0.5001, 0.8413, 0.5461], ["N", 0.4993, 0.3322, 0.545], ["N", 0.6646, 0.6688, 0.5445], ["N", 0.8295, 0.9969, 0.5443], ["N", 0.6707, 0.1673, 0.5449], ["N", 0.834, 0.5035, 0.5441], ["N", 0.0024, 0.8354, 0.5444], ["N", 0.0046, 0.338, 0.5443], ["Ga", 0.1671, 0.6675, 0.5059], ["Ga", 0.3337, 0.9964, 0.5053], ["Ga", 0.1634, 0.1668, 0.5051], ["Ga", 0.3329, 0.5003, 0.5059], ["Ga", 0.5007, 0.8351, 0.5069], ["Ga", 0.5022, 0.3356, 0.5048], ["Ga", 0.6667, 0.6679, 0.5058], ["Ga", 0.8319, 0.9989, 0.5058], ["Ga", 0.6668, 0.1655, 0.5062], ["Ga", 0.834, 0.5008, 0.5055], ["Ga", 0.001, 0.8337, 0.5058], ["Ga", 0.0004, 0.3339, 0.5057], ["N", 0.0, 0.5, 0.4932], ["N", 0.1667, 0.8333, 0.4932], ["N", 0.0, 0.0, 0.4932], ["N", 0.1667, 0.3333, 0.4932], ["N", 0.3333, 0.6667, 0.4932], ["N", 0.3333, 0.1667, 0.4932], ["N", 0.5, 0.5, 0.4932], ["N", 0.6667, 0.8333, 0.4932], ["N", 0.5, 0.0, 0.4932], ["N", 0.6667, 0.3333, 0.4932], ["N", 0.8333, 0.6667, 0.4932], ["N", 0.8333, 0.1667, 0.4932], ["Ga", 0.0, 0.5, 0.4543], ["Ga", 0.1667, 0.8333, 0.4543], ["Ga", 0.0, 0.0, 0.4543], ["Ga", 0.1667, 0.3333, 0.4543], ["Ga", 0.3333, 0.6667, 0.4543], ["Ga", 0.3333, 0.1667, 0.4543], ["Ga", 0.5, 0.5, 0.4543], ["Ga", 0.6667, 0.8333, 0.4543], ["Ga", 0.5, 0.0, 0.4543], ["Ga", 0.6667, 0.3333, 0.4543], ["Ga", 0.8333, 0.6667, 0.4543], ["Ga", 0.8333, 0.1667, 0.4543], ["N", 0.1667, 0.6667, 0.4416], ["N", 0.3333, 1.0, 0.4416], ["N", 0.1667, 0.1667, 0.4416], ["N", 0.3333, 0.5, 0.4416], ["N", 0.5, 0.8333, 0.4416], ["N", 0.5, 0.3333, 0.4416], ["N", 0.6667, 0.6667, 0.4416], ["N", 0.8333, 1.0, 0.4416], ["N", 0.6667, 0.1667, 0.4416], ["N", 0.8333, 0.5, 0.4416], ["N", 0.0, 0.8333, 0.4416], ["N", 1.0, 0.3333, 0.4416], ["Ga", 0.1667, 0.6667, 0.4027], ["Ga", 0.3333, 1.0, 0.4027], ["Ga", 0.1667, 0.1667, 0.4027], ["Ga", 0.3333, 0.5, 0.4027], ["Ga", 0.5, 0.8333, 0.4027], ["Ga", 0.5, 0.3333, 0.4027], ["Ga", 0.6667, 0.6667, 0.4027], ["Ga", 0.8333, 1.0, 0.4027], ["Ga", 0.6667, 0.1667, 0.4027], ["Ga", 0.8333, 0.5, 0.4027], ["Ga", 0.0, 0.8333, 0.4027], ["Ga", 1.0, 0.3333, 0.4027], ["N", 0.0, 0.5, 0.39], ["N", 0.1667, 0.8333, 0.39], ["N", 0.0, 0.0, 0.39], ["N", 0.1667, 0.3333, 0.39], ["N", 0.3333, 0.6667, 0.39], ["N", 0.3333, 0.1667, 0.39], ["N", 0.5, 0.5, 0.39], ["N", 0.6667, 0.8333, 0.39], ["N", 0.5, 0.0, 0.39], ["N", 0.6667, 0.3333, 0.39], ["N", 0.8333, 0.6667, 0.39], ["N", 0.8333, 0.1667, 0.39], ["Ga", 0.0, 0.5, 0.3511], ["Ga", 0.1667, 0.8333, 0.3511], ["Ga", 0.0, 0.0, 0.3511], ["Ga", 0.1667, 0.3333, 0.3511], ["Ga", 0.3333, 0.6667, 0.3511], ["Ga", 0.3333, 0.1667, 0.3511], ["Ga", 0.5, 0.5, 0.3511], ["Ga", 0.6667, 0.8333, 0.3511], ["Ga", 0.5, 0.0, 0.3511], ["Ga", 0.6667, 0.3333, 0.3511], ["Ga", 0.8333, 0.6667, 0.3511], ["Ga", 0.8333, 0.1667, 0.3511], ["N", 0.1667, 0.6667, 0.3384], ["N", 0.3333, 1.0, 0.3384], ["N", 0.1667, 0.1667, 0.3384], ["N", 0.3333, 0.5, 0.3384], ["N", 0.5, 0.8333, 0.3384], ["N", 0.5, 0.3333, 0.3384], ["N", 0.6667, 0.6667, 0.3384], ["N", 0.8333, 1.0, 0.3384], ["N", 0.6667, 0.1667, 0.3384], ["N", 0.8333, 0.5, 0.3384], ["N", 0.0, 0.8333, 0.3384], ["N", 1.0, 0.3333, 0.3384], ["H", 0.3333, 1.0, 0.3181], ["H", 0.1667, 0.1667, 0.3181], ["H", 0.3333, 0.5, 0.3181], ["H", 0.5, 0.8333, 0.3181], ["H", 0.6667, 0.6667, 0.3181], ["H", 0.6667, 0.1667, 0.3181], ["H", 0.8333, 0.5, 0.3181], ["H", 0.0, 0.8333, 0.3181], ["H", 1.0, 0.3333, 0.3181], ["Ga", 0.0001, 0.5012, 0.0013], ["Ga", 0.166, 0.8319, 0.0001], ["Ga", 0.0037, 0.9998, 0.0009], ["Ga", 0.1649, 0.333, 0.9991], ["Ga", 0.3312, 0.6635, 0.999], ["Ga", 0.3348, 0.1674, 0.9995], ["Ga", 0.4958, 0.4971, 0.9989], ["Ga", 0.6628, 0.8305, 0.0101], ["Ga", 0.5009, 0.0024, 0.9996], ["Ga", 0.6663, 0.3314, 0.0012], ["Ga", 0.8344, 0.664, 0.9989], ["Ga", 0.831, 0.1657, 0.0011], ["N", 0.1681, 0.6663, 0.0131], ["N", 0.3334, 0.0002, 0.0124], ["N", 0.1671, 0.1674, 0.0131], ["N", 0.3327, 0.4995, 0.012], ["N", 0.4965, 0.8328, 0.0133], ["N", 0.4994, 0.3341, 0.0128], ["N", 0.6661, 0.6637, 0.0126], ["N", 0.8334, 0.9981, 0.0129], ["N", 0.6648, 0.1646, 0.0133], ["N", 0.8326, 0.5001, 0.0132], ["N", 0.998, 0.83, 0.0123], ["N", 0.9986, 0.3319, 0.0133], ["Ga", 0.1669, 0.6666, 0.0517], ["Ga", 0.3331, 0.0005, 0.0513], ["Ga", 0.1677, 0.1677, 0.0516], ["Ga", 0.3331, 0.4998, 0.0512], ["Ga", 0.4961, 0.8333, 0.0527], ["Ga", 0.4994, 0.333, 0.0515], ["Ga", 0.6668, 0.6627, 0.0525], ["Ga", 0.8365, 0.0028, 0.0528], ["Ga", 0.6662, 0.1664, 0.0519], ["Ga", 0.8336, 0.4999, 0.0518], ["Ga", 0.9999, 0.8325, 0.0515], ["Ga", 0.0008, 0.3338, 0.0518], ["N", 0.0, 0.5, 0.0643], ["N", 0.1667, 0.8333, 0.0643], ["N", 0.0, 0.0, 0.0643], ["N", 0.1667, 0.3333, 0.0643], ["N", 0.3333, 0.6667, 0.0643], ["N", 0.3333, 0.1667, 0.0643], ["N", 0.5, 0.5, 0.0643], ["N", 0.6667, 0.8333, 0.0643], ["N", 0.5, 0.0, 0.0643], ["N", 0.6667, 0.3333, 0.0643], ["N", 0.8333, 0.6667, 0.0643], ["N", 0.8333, 0.1667, 0.0643], ["Ga", 0.0, 0.5, 0.1032], ["Ga", 0.1667, 0.8333, 0.1032], ["Ga", 0.0, 0.0, 0.1032], ["Ga", 0.1667, 0.3333, 0.1032], ["Ga", 0.3333, 0.6667, 0.1032], ["Ga", 0.3333, 0.1667, 0.1032], ["Ga", 0.5, 0.5, 0.1032], ["Ga", 0.6667, 0.8333, 0.1032], ["Ga", 0.5, 0.0, 0.1032], ["Ga", 0.6667, 0.3333, 0.1032], ["Ga", 0.8333, 0.6667, 0.1032], ["Ga", 0.8333, 0.1667, 0.1032], ["N", 0.1667, 0.6667, 0.1159], ["N", 0.3333, 1.0, 0.1159], ["N", 0.1667, 0.1667, 0.1159], ["N", 0.3333, 0.5, 0.1159], ["N", 0.5, 0.8333, 0.1159], ["N", 0.5, 0.3333, 0.1159], ["N", 0.6667, 0.6667, 0.1159], ["N", 0.8333, 1.0, 0.1159], ["N", 0.6667, 0.1667, 0.1159], ["N", 0.8333, 0.5, 0.1159], ["N", 0.0, 0.8333, 0.1159], ["N", 1.0, 0.3333, 0.1159], ["Ga", 0.1667, 0.6667, 0.1548], ["Ga", 0.3333, 1.0, 0.1548], ["Ga", 0.1667, 0.1667, 0.1548], ["Ga", 0.3333, 0.5, 0.1548], ["Ga", 0.5, 0.8333, 0.1548], ["Ga", 0.5, 0.3333, 0.1548], ["Ga", 0.6667, 0.6667, 0.1548], ["Ga", 0.8333, 1.0, 0.1548], ["Ga", 0.6667, 0.1667, 0.1548], ["Ga", 0.8333, 0.5, 0.1548], ["Ga", 0.0, 0.8333, 0.1548], ["Ga", 1.0, 0.3333, 0.1548], ["N", 0.0, 0.5, 0.1675], ["N", 0.1667, 0.8333, 0.1675], ["N", 0.0, 0.0, 0.1675], ["N", 0.1667, 0.3333, 0.1675], ["N", 0.3333, 0.6667, 0.1675], ["N", 0.3333, 0.1667, 0.1675], ["N", 0.5, 0.5, 0.1675], ["N", 0.6667, 0.8333, 0.1675], ["N", 0.5, 0.0, 0.1675], ["N", 0.6667, 0.3333, 0.1675], ["N", 0.8333, 0.6667, 0.1675], ["N", 0.8333, 0.1667, 0.1675], ["Ga", 0.0, 0.5, 0.2064], ["Ga", 0.1667, 0.8333, 0.2064], ["Ga", 0.0, 0.0, 0.2064], ["Ga", 0.1667, 0.3333, 0.2064], ["Ga", 0.3333, 0.6667, 0.2064], ["Ga", 0.3333, 0.1667, 0.2064], ["Ga", 0.5, 0.5, 0.2064], ["Ga", 0.6667, 0.8333, 0.2064], ["Ga", 0.5, 0.0, 0.2064], ["Ga", 0.6667, 0.3333, 0.2064], ["Ga", 0.8333, 0.6667, 0.2064], ["Ga", 0.8333, 0.1667, 0.2064], ["N", 0.1667, 0.6667, 0.2191], ["N", 0.3333, 1.0, 0.2191], ["N", 0.1667, 0.1667, 0.2191], ["N", 0.3333, 0.5, 0.2191], ["N", 0.5, 0.8333, 0.2191], ["N", 0.5, 0.3333, 0.2191], ["N", 0.6667, 0.6667, 0.2191], ["N", 0.8333, 1.0, 0.2191], ["N", 0.6667, 0.1667, 0.2191], ["N", 0.8333, 0.5, 0.2191], ["N", 0.0, 0.8333, 0.2191], ["N", 1.0, 0.3333, 0.2191], ["H", 0.3333, 1.0, 0.2394], ["H", 0.1667, 0.1667, 0.2394], ["H", 0.3333, 0.5, 0.2394], ["H", 0.5, 0.8333, 0.2394], ["H", 0.6667, 0.6667, 0.2394], ["H", 0.6667, 0.1667, 0.2394], ["H", 0.8333, 0.5, 0.2394], ["H", 0.0, 0.8333, 0.2394], ["H", 1.0, 0.3333, 0.2394], ["O", 0.3205, 0.175, 0.9632], ["O", 0.1897, 0.6913, 0.8365], ["Ti", 0.7468, 0.8948, 0.8852], ["Ba", 0.1203, 0.1381, 0.6785], ["Ti", 0.0259, 0.4375, 0.6965], ["Ti", 0.0823, 0.9249, 0.6167], ["O", 0.7075, 0.2573, 0.7845], ["O", 0.6774, 0.5651, 0.6782], ["Ba", 0.3157, 0.3529, 0.8272], ["Ba", 0.4753, 0.0205, 0.6956], ["Ti", 0.8395, 0.5205, 0.6037], ["O", 0.169, 0.5275, 0.6741], ["O", 0.3496, 0.6865, 0.9625], ["O", 0.9894, 0.3767, 0.8419], ["O", 0.4934, 0.4985, 0.5937], ["Ti", 0.5381, 0.2458, 0.786], ["O", 0.656, 0.4508, 0.9154], ["O", 0.8406, 0.6756, 0.5929], ["O", 0.4242, 0.5327, 0.7467], ["Ba", 0.782, 0.4015, 0.74], ["Ba", 0.7133, 0.1856, 0.8383], ["O", 0.0076, 0.0044, 0.9641], ["N", 0.875, 0.9579, 0.7054], ["Ba", 0.9291, 0.1445, 0.761], ["Ba", 0.3645, 0.1811, 0.8876], ["Ba", 0.9308, 0.7421, 0.7016], ["O", 0.4831, 0.6559, 0.6419], ["O", 0.7916, 0.0358, 0.9086], ["O", 0.083, 0.8496, 0.8019], ["O", 0.575, 0.7449, 0.8954], ["O", 0.5308, 0.9121, 0.8191], ["O", 0.3978, 0.4147, 0.8737], ["Ba", 0.6621, 0.5654, 0.8684], ["Ba", 0.3493, 0.5178, 0.9176], ["Ba", 0.7653, 0.8684, 0.9454], ["O", 0.9558, 0.1475, 0.6418], ["O", 0.8514, 0.4386, 0.6906], ["N", 0.0154, 0.8418, 0.6472], ["Ba", 0.4389, 0.2554, 0.6156], ["Ba", 0.0044, 0.6353, 0.9199], ["O", 0.8289, 0.1647, 0.9645], ["O", 0.2511, 0.7726, 0.7626], ["O", 0.8791, 0.6486, 0.7522], ["O", 0.6746, 0.0064, 0.6712], ["N", 0.0762, 0.5252, 0.7285], ["Ti", 0.0302, 0.1632, 0.61], ["Ti", 0.981, 0.3284, 0.9515], ["O", 0.5332, 0.3634, 0.76], ["O", 0.6878, 0.3601, 0.5925], ["Ba", 0.4104, 0.807, 0.8702], ["O", 0.9956, 0.4894, 0.9648], ["O", 0.3303, 0.3047, 0.7111], ["O", 0.4029, 0.778, 0.7164], ["Ti", 0.6747, 0.8683, 0.8203], ["Ti", 0.0654, 0.5494, 0.8578], ["O", 0.8586, 0.8238, 0.893], ["Ba", 0.7159, 0.1565, 0.6273], ["O", 0.9685, 0.2484, 0.6998], ["O", 0.1744, 0.8192, 0.9638], ["N", 0.7622, 0.926, 0.788], ["Ti", 0.7187, 0.4364, 0.6679], ["Ti", 0.3344, 0.8364, 0.9499], ["Ti", 0.2267, 0.7196, 0.7285], ["O", 0.9323, 0.5923, 0.8681], ["Ba", 0.3201, 0.9714, 0.8241], ["O", 0.3341, 0.6596, 0.5937], ["O", 0.1711, 0.85, 0.5959], ["O", 0.88, 0.1668, 0.5918], ["Ti", 0.8005, 0.0688, 0.6994], ["Ti", 0.6561, 0.4804, 0.9496], ["Ti", 0.3619, 0.3507, 0.7458], ["O", 0.1709, 0.1857, 0.9156], ["O", 0.9944, 0.5164, 0.5929], ["O", 0.837, 0.4957, 0.6389], ["Ba", 0.1469, 0.9578, 0.7588], ["O", 0.206, 0.2337, 0.7655], ["O", 0.699, 0.0902, 0.727], ["O", 0.5743, 0.2642, 0.6607], ["O", 0.5296, 0.0868, 0.8745], ["O", 0.6591, 0.3334, 0.9647], ["O", 0.6396, 0.8085, 0.5957], ["O", 0.9725, 0.9807, 0.594], ["Ba", 0.423, 0.5742, 0.6936], ["O", 0.9432, 0.3408, 0.9182], ["O", 0.5158, 0.5108, 0.962], ["O", 0.4965, 0.9897, 0.9628], ["O", 0.1944, 0.1135, 0.8492], ["Ba", 0.0441, 0.6176, 0.791], ["O", 0.5037, 0.0635, 0.5955], ["Ti", 0.4824, 0.6489, 0.6073], ["Ba", 0.0247, 0.2266, 0.8802], ["Ba", 0.6544, 0.1634, 0.9228], ["O", 0.5045, 0.2734, 0.8197], ["O", 0.1814, 0.1171, 0.6259], ["Ba", 0.5272, 0.9199, 0.7655], ["Ti", 0.1623, 0.1662, 0.9502], ["O", 0.3108, 0.8293, 0.9157], ["O", 0.1683, 0.5523, 0.8862], ["O", 0.1704, 0.3245, 0.5949], ["O", 0.6231, 0.6796, 0.8229], ["O", 0.407, 0.0715, 0.7769], ["O", 0.1961, 0.8539, 0.713], ["Ba", 0.7627, 0.8352, 0.6467], ["Ba", 0.9814, 0.8817, 0.8436], ["N", 0.7867, 0.9707, 0.8508], ["Ba", 0.1739, 0.6624, 0.6311], ["Ba", 0.6755, 0.66, 0.7716], ["N", 0.1486, 0.3243, 0.9613], ["O", 0.813, 0.647, 0.9617]]}, "structure_after_r2scan": {"lattice_angstrom": [[9.567, 5.524, 0.0], [-9.567, 5.524, 0.0], [0.0, 0.0, 50.328]], "sites_fractional": [["Ga", 0.0017, 0.5028, 0.5578], ["Ga", 0.1682, 0.8344, 0.5585], ["Ga", 0.9926, 0.9943, 0.557], ["Ga", 0.1698, 0.3396, 0.5589], ["Ga", 0.3337, 0.6697, 0.5577], ["Ga", 0.3297, 0.1631, 0.5491], ["Ga", 0.501, 0.5017, 0.5571], ["Ga", 0.6642, 0.8348, 0.5587], ["Ga", 0.5023, 0.0089, 0.5615], ["Ga", 0.6711, 0.333, 0.5565], ["Ga", 0.8332, 0.6719, 0.5558], ["Ga", 0.8403, 0.1685, 0.5575], ["N", 0.1676, 0.6688, 0.5451], ["N", 0.3338, 0.9985, 0.5441], ["N", 0.1623, 0.1661, 0.5449], ["N", 0.3347, 0.5021, 0.5446], ["N", 0.4995, 0.8401, 0.546], ["N", 0.5004, 0.3326, 0.5449], ["N", 0.6653, 0.6689, 0.5443], ["N", 0.8299, 0.9969, 0.5443], ["N", 0.6724, 0.1684, 0.545], ["N", 0.835, 0.5034, 0.5441], ["N", 0.0032, 0.8355, 0.5442], ["N", 0.0047, 0.3389, 0.5448], ["Ga", 0.1668, 0.6667, 0.5064], ["Ga", 0.3339, 0.9968, 0.5054], ["Ga", 0.1634, 0.1668, 0.5054], ["Ga", 0.333, 0.5004, 0.5062], ["Ga", 0.5003, 0.8349, 0.5071], ["Ga", 0.5025, 0.3357, 0.5052], ["Ga", 0.6667, 0.6679, 0.5059], ["Ga", 0.8318, 0.999, 0.506], ["Ga", 0.6672, 0.1658, 0.5065], ["Ga", 0.8344, 0.5008, 0.5058], ["Ga", 0.001, 0.8337, 0.5059], ["Ga", 0.0004, 0.3344, 0.5063], ["N", 0.0, 0.5, 0.4932], ["N", 0.1667, 0.8333, 0.4932], ["N", 0.0, 0.0, 0.4932], ["N", 0.1667, 0.3333, 0.4932], ["N", 0.3333, 0.6667, 0.4932], ["N", 0.3333, 0.1667, 0.4932], ["N", 0.5, 0.5, 0.4932], ["N", 0.6667, 0.8333, 0.4932], ["N", 0.5, 0.0, 0.4932], ["N", 0.6667, 0.3333, 0.4932], ["N", 0.8333, 0.6667, 0.4932], ["N", 0.8333, 0.1667, 0.4932], ["Ga", 0.0, 0.5, 0.4543], ["Ga", 0.1667, 0.8333, 0.4543], ["Ga", 0.0, 0.0, 0.4543], ["Ga", 0.1667, 0.3333, 0.4543], ["Ga", 0.3333, 0.6667, 0.4543], ["Ga", 0.3333, 0.1667, 0.4543], ["Ga", 0.5, 0.5, 0.4543], ["Ga", 0.6667, 0.8333, 0.4543], ["Ga", 0.5, 0.0, 0.4543], ["Ga", 0.6667, 0.3333, 0.4543], ["Ga", 0.8333, 0.6667, 0.4543], ["Ga", 0.8333, 0.1667, 0.4543], ["N", 0.1667, 0.6667, 0.4416], ["N", 0.3333, 1.0, 0.4416], ["N", 0.1667, 0.1667, 0.4416], ["N", 0.3333, 0.5, 0.4416], ["N", 0.5, 0.8333, 0.4416], ["N", 0.5, 0.3333, 0.4416], ["N", 0.6667, 0.6667, 0.4416], ["N", 0.8333, 1.0, 0.4416], ["N", 0.6667, 0.1667, 0.4416], ["N", 0.8333, 0.5, 0.4416], ["N", 0.0, 0.8333, 0.4416], ["N", 1.0, 0.3333, 0.4416], ["Ga", 0.1667, 0.6667, 0.4027], ["Ga", 0.3333, 1.0, 0.4027], ["Ga", 0.1667, 0.1667, 0.4027], ["Ga", 0.3333, 0.5, 0.4027], ["Ga", 0.5, 0.8333, 0.4027], ["Ga", 0.5, 0.3333, 0.4027], ["Ga", 0.6667, 0.6667, 0.4027], ["Ga", 0.8333, 1.0, 0.4027], ["Ga", 0.6667, 0.1667, 0.4027], ["Ga", 0.8333, 0.5, 0.4027], ["Ga", 0.0, 0.8333, 0.4027], ["Ga", 1.0, 0.3333, 0.4027], ["N", 0.0, 0.5, 0.39], ["N", 0.1667, 0.8333, 0.39], ["N", 0.0, 0.0, 0.39], ["N", 0.1667, 0.3333, 0.39], ["N", 0.3333, 0.6667, 0.39], ["N", 0.3333, 0.1667, 0.39], ["N", 0.5, 0.5, 0.39], ["N", 0.6667, 0.8333, 0.39], ["N", 0.5, 0.0, 0.39], ["N", 0.6667, 0.3333, 0.39], ["N", 0.8333, 0.6667, 0.39], ["N", 0.8333, 0.1667, 0.39], ["Ga", 0.0, 0.5, 0.3511], ["Ga", 0.1667, 0.8333, 0.3511], ["Ga", 0.0, 0.0, 0.3511], ["Ga", 0.1667, 0.3333, 0.3511], ["Ga", 0.3333, 0.6667, 0.3511], ["Ga", 0.3333, 0.1667, 0.3511], ["Ga", 0.5, 0.5, 0.3511], ["Ga", 0.6667, 0.8333, 0.3511], ["Ga", 0.5, 0.0, 0.3511], ["Ga", 0.6667, 0.3333, 0.3511], ["Ga", 0.8333, 0.6667, 0.3511], ["Ga", 0.8333, 0.1667, 0.3511], ["N", 0.1667, 0.6667, 0.3384], ["N", 0.3333, 1.0, 0.3384], ["N", 0.1667, 0.1667, 0.3384], ["N", 0.3333, 0.5, 0.3384], ["N", 0.5, 0.8333, 0.3384], ["N", 0.5, 0.3333, 0.3384], ["N", 0.6667, 0.6667, 0.3384], ["N", 0.8333, 1.0, 0.3384], ["N", 0.6667, 0.1667, 0.3384], ["N", 0.8333, 0.5, 0.3384], ["N", 0.0, 0.8333, 0.3384], ["N", 1.0, 0.3333, 0.3384], ["H", 0.3333, 1.0, 0.3181], ["H", 0.1667, 0.1667, 0.3181], ["H", 0.3333, 0.5, 0.3181], ["H", 0.5, 0.8333, 0.3181], ["H", 0.6667, 0.6667, 0.3181], ["H", 0.6667, 0.1667, 0.3181], ["H", 0.8333, 0.5, 0.3181], ["H", 0.0, 0.8333, 0.3181], ["H", 1.0, 0.3333, 0.3181], ["Ga", 0.0003, 0.5012, 0.0007], ["Ga", 0.1665, 0.8326, 0.9997], ["Ga", 0.0044, 0.0008, 0.0009], ["Ga", 0.166, 0.3336, 0.9986], ["Ga", 0.3308, 0.664, 0.9979], ["Ga", 0.3353, 0.168, 0.9991], ["Ga", 0.4968, 0.4983, 0.9981], ["Ga", 0.6638, 0.8318, 0.0086], ["Ga", 0.5004, 0.0027, 0.9992], ["Ga", 0.6665, 0.3314, 0.001], ["Ga", 0.8361, 0.6646, 0.9994], ["Ga", 0.8316, 0.1665, 0.0006], ["N", 0.1683, 0.6666, 0.0129], ["N", 0.3336, 0.0009, 0.0125], ["N", 0.1683, 0.1684, 0.0132], ["N", 0.334, 0.5011, 0.0117], ["N", 0.4968, 0.8328, 0.0128], ["N", 0.5, 0.3353, 0.0127], ["N", 0.6669, 0.6648, 0.0125], ["N", 0.834, 0.9993, 0.013], ["N", 0.6652, 0.1646, 0.0132], ["N", 0.8332, 0.4998, 0.0133], ["N", 0.9993, 0.8312, 0.0126], ["N", 0.9995, 0.3325, 0.0133], ["Ga", 0.1669, 0.6666, 0.0512], ["Ga", 0.3331, 0.0006, 0.0511], ["Ga", 0.1679, 0.168, 0.0514], ["Ga", 0.3332, 0.5, 0.0507], ["Ga", 0.4963, 0.8332, 0.0521], ["Ga", 0.4993, 0.3332, 0.0511], ["Ga", 0.6666, 0.6633, 0.052], ["Ga", 0.836, 0.0025, 0.0524], ["Ga", 0.6661, 0.1664, 0.0516], ["Ga", 0.8337, 0.4998, 0.0516], ["Ga", 0.0002, 0.8327, 0.0513], ["Ga", 0.0009, 0.3339, 0.0514], ["N", 0.0, 0.5, 0.0643], ["N", 0.1667, 0.8333, 0.0643], ["N", 0.0, 0.0, 0.0643], ["N", 0.1667, 0.3333, 0.0643], ["N", 0.3333, 0.6667, 0.0643], ["N", 0.3333, 0.1667, 0.0643], ["N", 0.5, 0.5, 0.0643], ["N", 0.6667, 0.8333, 0.0643], ["N", 0.5, 0.0, 0.0643], ["N", 0.6667, 0.3333, 0.0643], ["N", 0.8333, 0.6667, 0.0643], ["N", 0.8333, 0.1667, 0.0643], ["Ga", 0.0, 0.5, 0.1032], ["Ga", 0.1667, 0.8333, 0.1032], ["Ga", 0.0, 0.0, 0.1032], ["Ga", 0.1667, 0.3333, 0.1032], ["Ga", 0.3333, 0.6667, 0.1032], ["Ga", 0.3333, 0.1667, 0.1032], ["Ga", 0.5, 0.5, 0.1032], ["Ga", 0.6667, 0.8333, 0.1032], ["Ga", 0.5, 0.0, 0.1032], ["Ga", 0.6667, 0.3333, 0.1032], ["Ga", 0.8333, 0.6667, 0.1032], ["Ga", 0.8333, 0.1667, 0.1032], ["N", 0.1667, 0.6667, 0.1159], ["N", 0.3333, 1.0, 0.1159], ["N", 0.1667, 0.1667, 0.1159], ["N", 0.3333, 0.5, 0.1159], ["N", 0.5, 0.8333, 0.1159], ["N", 0.5, 0.3333, 0.1159], ["N", 0.6667, 0.6667, 0.1159], ["N", 0.8333, 1.0, 0.1159], ["N", 0.6667, 0.1667, 0.1159], ["N", 0.8333, 0.5, 0.1159], ["N", 0.0, 0.8333, 0.1159], ["N", 1.0, 0.3333, 0.1159], ["Ga", 0.1667, 0.6667, 0.1548], ["Ga", 0.3333, 1.0, 0.1548], ["Ga", 0.1667, 0.1667, 0.1548], ["Ga", 0.3333, 0.5, 0.1548], ["Ga", 0.5, 0.8333, 0.1548], ["Ga", 0.5, 0.3333, 0.1548], ["Ga", 0.6667, 0.6667, 0.1548], ["Ga", 0.8333, 1.0, 0.1548], ["Ga", 0.6667, 0.1667, 0.1548], ["Ga", 0.8333, 0.5, 0.1548], ["Ga", 0.0, 0.8333, 0.1548], ["Ga", 1.0, 0.3333, 0.1548], ["N", 0.0, 0.5, 0.1675], ["N", 0.1667, 0.8333, 0.1675], ["N", 0.0, 0.0, 0.1675], ["N", 0.1667, 0.3333, 0.1675], ["N", 0.3333, 0.6667, 0.1675], ["N", 0.3333, 0.1667, 0.1675], ["N", 0.5, 0.5, 0.1675], ["N", 0.6667, 0.8333, 0.1675], ["N", 0.5, 0.0, 0.1675], ["N", 0.6667, 0.3333, 0.1675], ["N", 0.8333, 0.6667, 0.1675], ["N", 0.8333, 0.1667, 0.1675], ["Ga", 0.0, 0.5, 0.2064], ["Ga", 0.1667, 0.8333, 0.2064], ["Ga", 0.0, 0.0, 0.2064], ["Ga", 0.1667, 0.3333, 0.2064], ["Ga", 0.3333, 0.6667, 0.2064], ["Ga", 0.3333, 0.1667, 0.2064], ["Ga", 0.5, 0.5, 0.2064], ["Ga", 0.6667, 0.8333, 0.2064], ["Ga", 0.5, 0.0, 0.2064], ["Ga", 0.6667, 0.3333, 0.2064], ["Ga", 0.8333, 0.6667, 0.2064], ["Ga", 0.8333, 0.1667, 0.2064], ["N", 0.1667, 0.6667, 0.2191], ["N", 0.3333, 1.0, 0.2191], ["N", 0.1667, 0.1667, 0.2191], ["N", 0.3333, 0.5, 0.2191], ["N", 0.5, 0.8333, 0.2191], ["N", 0.5, 0.3333, 0.2191], ["N", 0.6667, 0.6667, 0.2191], ["N", 0.8333, 1.0, 0.2191], ["N", 0.6667, 0.1667, 0.2191], ["N", 0.8333, 0.5, 0.2191], ["N", 0.0, 0.8333, 0.2191], ["N", 1.0, 0.3333, 0.2191], ["H", 0.3333, 1.0, 0.2394], ["H", 0.1667, 0.1667, 0.2394], ["H", 0.3333, 0.5, 0.2394], ["H", 0.5, 0.8333, 0.2394], ["H", 0.6667, 0.6667, 0.2394], ["H", 0.6667, 0.1667, 0.2394], ["H", 0.8333, 0.5, 0.2394], ["H", 0.0, 0.8333, 0.2394], ["H", 1.0, 0.3333, 0.2394], ["O", 0.3232, 0.1758, 0.963], ["O", 0.178, 0.6856, 0.8342], ["Ti", 0.743, 0.8899, 0.8828], ["Ba", 0.1295, 0.1373, 0.679], ["Ti", 0.0172, 0.4056, 0.6944], ["Ti", 0.0875, 0.9211, 0.615], ["O", 0.748, 0.2891, 0.7788], ["O", 0.6652, 0.5054, 0.6903], ["Ba", 0.3142, 0.2993, 0.8231], ["Ba", 0.4804, 0.0194, 0.7005], ["Ti", 0.8348, 0.5254, 0.6055], ["O", 0.1561, 0.4848, 0.6707], ["O", 0.3442, 0.6861, 0.9615], ["O", 0.9827, 0.372, 0.8415], ["O", 0.4978, 0.4993, 0.5936], ["Ti", 0.5606, 0.2335, 0.7799], ["O", 0.6801, 0.4681, 0.9162], ["O", 0.8405, 0.6783, 0.5924], ["O", 0.4387, 0.5488, 0.7499], ["Ba", 0.7784, 0.4308, 0.7335], ["Ba", 0.7071, 0.1806, 0.8371], ["O", 0.0093, 0.006, 0.9645], ["N", 0.8749, 0.9337, 0.6963], ["Ba", 0.9078, 0.1674, 0.7635], ["Ba", 0.3464, 0.1426, 0.8868], ["Ba", 0.9343, 0.7331, 0.6943], ["O", 0.4952, 0.6554, 0.6424], ["O", 0.782, 0.0243, 0.9075], ["O", 0.0544, 0.8198, 0.798], ["O", 0.5644, 0.7361, 0.889], ["O", 0.5368, 0.8972, 0.8194], ["O", 0.3879, 0.3843, 0.8728], ["Ba", 0.6508, 0.5551, 0.8684], ["Ba", 0.3448, 0.5067, 0.9135], ["Ba", 0.7811, 0.8569, 0.9416], ["O", 0.9589, 0.146, 0.6419], ["O", 0.83, 0.3671, 0.6848], ["N", 0.0266, 0.8298, 0.6445], ["Ba", 0.4365, 0.2517, 0.615], ["Ba", 0.9999, 0.6257, 0.9184], ["O", 0.8321, 0.1657, 0.9643], ["O", 0.2363, 0.756, 0.7618], ["O", 0.8969, 0.6727, 0.7475], ["O", 0.6764, 0.0065, 0.6715], ["N", 0.0584, 0.5238, 0.7228], ["Ti", 0.0341, 0.1627, 0.6103], ["Ti", 0.9839, 0.3275, 0.9512], ["O", 0.5346, 0.3615, 0.7602], ["O", 0.6894, 0.3645, 0.5927], ["Ba", 0.4046, 0.8155, 0.8682], ["O", 0.9952, 0.4871, 0.9645], ["O", 0.3186, 0.3107, 0.7147], ["O", 0.3823, 0.7616, 0.7143], ["Ti", 0.6951, 0.8749, 0.82], ["Ti", 0.0619, 0.546, 0.8565], ["O", 0.8491, 0.8147, 0.8938], ["Ba", 0.7137, 0.1501, 0.6286], ["O", 0.9734, 0.2257, 0.7049], ["O", 0.1728, 0.822, 0.9636], ["N", 0.7735, 0.929, 0.7869], ["Ti", 0.7003, 0.4008, 0.6688], ["Ti", 0.3317, 0.8388, 0.9492], ["Ti", 0.2098, 0.7149, 0.7268], ["O", 0.9294, 0.5884, 0.8676], ["Ba", 0.3129, 0.9418, 0.8121], ["O", 0.3354, 0.6567, 0.5943], ["O", 0.1778, 0.847, 0.5946], ["O", 0.8808, 0.1649, 0.5923], ["Ti", 0.8019, 0.0479, 0.6992], ["Ti", 0.6627, 0.4832, 0.9501], ["Ti", 0.3659, 0.3621, 0.7489], ["O", 0.1622, 0.1735, 0.9153], ["O", 0.9889, 0.517, 0.5946], ["O", 0.8107, 0.5092, 0.6409], ["Ba", 0.1007, 0.9347, 0.7557], ["O", 0.2223, 0.2537, 0.7712], ["O", 0.6977, 0.0396, 0.7287], ["O", 0.5516, 0.2376, 0.6586], ["O", 0.5469, 0.0958, 0.8759], ["O", 0.6606, 0.3325, 0.9648], ["O", 0.6388, 0.8096, 0.5952], ["O", 0.9724, 0.9791, 0.5938], ["Ba", 0.4194, 0.5662, 0.6945], ["O", 0.9484, 0.3377, 0.9177], ["O", 0.5205, 0.5148, 0.9615], ["O", 0.4936, 0.9903, 0.9628], ["O", 0.2112, 0.0678, 0.845], ["Ba", 0.0278, 0.5902, 0.7884], ["O", 0.5051, 0.0653, 0.5949], ["Ti", 0.4868, 0.6487, 0.6077], ["Ba", 0.0163, 0.2183, 0.8788], ["Ba", 0.6574, 0.1606, 0.9224], ["O", 0.5081, 0.2298, 0.8138], ["O", 0.1802, 0.1133, 0.6251], ["Ba", 0.5143, 0.856, 0.7631], ["Ti", 0.1639, 0.1647, 0.9499], ["O", 0.3108, 0.844, 0.9151], ["O", 0.1686, 0.5581, 0.8852], ["O", 0.1741, 0.3239, 0.5948], ["O", 0.673, 0.6962, 0.8243], ["O", 0.4508, 0.0627, 0.7665], ["O", 0.1904, 0.8571, 0.712], ["Ba", 0.7756, 0.8523, 0.6446], ["Ba", 0.9774, 0.8449, 0.843], ["N", 0.8073, 0.9833, 0.8504], ["Ba", 0.1774, 0.6579, 0.6322], ["Ba", 0.7008, 0.6647, 0.7737], ["N", 0.1515, 0.3238, 0.9611], ["O", 0.8191, 0.6468, 0.9626]]}, "definitions": "The barrier for holes is the channel's valence edge less the insulator's, and that for electrons is the insulator's conduction edge less the channel's. By our own rule, the glass's valence edge passes over one filled level for every 20 anions, which in oxides usually puts it 0.2 to 0.7 eV under the highest, and with nitrogen can put it further. Its conduction edge passes over up to as many empty levels that are spread over fewer than ten atoms.", "run_times": ["r²SCAN and HSE06 on the channel's crystal (4 atoms): 11 s on 16 vCPUs (Intel Xeon).", "melt, quench and vibrations of the glass with PET-MAD, 6 runs (98 atoms): 744 to 1,005 s each on 4 vCPUs (Intel Xeon).", "r²SCAN relaxation of the glass in the DFT code, 6 runs (98 atoms): 299 to 1,301 s each on 16 vCPUs (AMD EPYC, Intel Xeon).", "levels of the glass in the DFT code, once with HSE06 and twice with dielectric-dependent PBE0, 6 runs (98 atoms): 352 to 414 s each on 16 vCPUs (AMD EPYC).", "melt and quench of the insulator on the channel with PET-MAD, 10 runs (277 atoms): 538 to 1,816 s each on 16 vCPUs (AMD EPYC, Intel Xeon).", "r²SCAN relaxation of the stack in the DFT code, 10 runs (367 atoms): 672 to 2,663 s each on 16 vCPUs (AMD EPYC, Intel Xeon)."]}